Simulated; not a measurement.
{"material": "amorphous SiO₂/largely crystalline HfO₂ with an oxide layer of 75% Ti and 25% Be", "family": "dipole layers between amorphous silica and largely crystalline hafnia", "design": {"dopant": "Ti", "codopant": "Be", "share": 25}, "added_cations_1e14_per_cm2": {"Be": 1.81, "Ti": 5.44}, "method": "Learned potentials made this structure. NEP89 quenched the two films, and PET-MAD relaxed them, and then, with every mass set to 25 u, melted the middle of the stack at 5000 K, held it at 3200 K for 4.5 ps, cooled it to 1400 K in 9 ps and then to 100 K, and relaxed it. r²SCAN at 500 eV (PAW, Γ point, dipole correction) then relaxed it for up to 12 steps, towards 0.12 eV/Å. Atoms tagged 0 stayed where the potentials put them, and those tagged 2 moved as one body. The undoped stacks' and crystalline oxides' values were calculated beforehand in the DFT code, with the same PAW files. A threshold shift is the vacuum step of a blank, which is the same stack with a layer of HfO₂, less this stack's.", "check_against_measurements": "This method missed its check: for six elements, differences between mean shifts were 0.32 V off, where 0.25 was allowed and predicting no change gives 0.44. That supports a large change's direction, and not its size. The other quantities are unchecked. No measured shift was compared for Be. Measured with Ti alone, in other stacks: about +0.25 V for 1 nm of its oxide (Maeng et al., Applied Physics Letters 96, 082905, 2010).", "limits": "There is no silicon channel, gate metal or fixed charge, and the layer was put at the interface by hand. The potentials have no explicit long-range electrostatics. PET-MAD's energies favour large dipoles more than r²SCAN's do, so it probably exaggerates differences between layers. The slab's free faces can set its gap. The melt's height is fixed by an assumed volume for each oxide, which the added thickness mostly repeats.", "note": "This is one small glass. Its step scatters from glass to glass by 0.6 to 1.2 V, depending on the layer, so only the mean of many is a prediction. A state's shares are as the DFT code divides it among the atoms, and another division would give other shares.", "zero_of_the_shifts": "The blank only adds HfO₂ to HfO₂, which should shift nothing, yet its vacuum step lies 0.26 ± 0.05 V from that of the stack with no layer, for an unknown cause. So the zero of these shifts is unsure by about that much, and those from the blank were mostly more negative than the measured ones. This layer's mean shift is negative from the blank and positive from the stack with no layer, so the calculation doesn't show which way it moves a threshold.", "threshold_shift_of_all_cells_V": {"mean": -0.066, "standard_error": 0.066, "cells": 126, "mean_from_the_stack_with_no_layer": 0.199}, "r2SCAN": {"vacuum_step_hafnia_less_silica_eV": -0.913, "slab_gap_eV": 3.242, "highest_filled_state_shares": {"O": 0.95, "Si": 0.0, "Hf": 0.05, "Ti": 0.0, "Be": 0.0}, "lowest_empty_state_shares": {"O": 0.18, "Si": 0.0, "Hf": 0.03, "Ti": 0.79, "Be": 0.0}, "threshold_shift_V": -0.062, "largest_force_left_eV_per_angstrom": 0.112, "dopants": {"Be": {"effective_coordination_number": 2.45, "oxygen_bond_angstrom": 1.514, "share_of_its_oxygens_on_Si": 0.8, "share_of_its_oxygens_on_Hf": 0.2}, "Ti": {"effective_coordination_number": 4.77, "oxygen_bond_angstrom": 1.891, "share_of_its_oxygens_on_Si": 0.08, "share_of_its_oxygens_on_Hf": 0.92}}, "Si_O_Si_bridges": 44, "oxygens_on_one_Si": 8, "O_O_bonds": 0}, "structure_from_the_learned_potentials": {"cell_angstrom": [10.5, 10.5, 29.0], "elements": "O O O O O O Si O Si Si Si O O O O O Si Si Si O O O O O O Si Si Si O O O Si O O O O Si O O O O Si O O O O Si Si O O Si Si O O Si O O O O O Si Si Si Si O O O Si O O O Si O O Hf O O Hf O Hf O O O Hf O Hf O O O O Hf O Hf Hf Hf Hf O O O O O O Hf O O O Hf O Hf O O O O Hf O O Hf Hf O O O Hf O O Hf O Hf O O O Hf Hf O O O Hf Hf O O O O Hf O O O O O Ti Ti O O Be Ti O O Ti O Be Ti O O Ti O O O O", "tags": "1011100110110100010100100110001000010111100100001000111100111110010101012111221222212211122121112112112221111211222212122112211221112212211122211111111111111111111111", "positions_angstrom": [[7.846, 2.617, 9.989], [5.072, 6.774, 6.622], [5.821, 5.835, 9.966], [8.112, 4.411, 11.904], [1.395, 8.168, 11.937], [7.881, 7.636, 6.285], [1.552, 8.604, 6.628], [6.126, 8.39, 10.895], [4.276, 5.427, 9.891], [4.148, 9.952, 6.46], [8.712, 0.393, 13.14], [3.524, 6.568, 10.807], [2.979, 3.093, 6.53], [3.667, 1.961, 12.36], [3.766, 5.393, 8.352], [9.77, 1.144, 8.717], [4.413, 2.364, 6.761], [5.679, 9.879, 14.044], [8.202, 1.289, 9.121], [6.053, 2.902, 12.021], [1.189, 4.68, 8.111], [5.832, 3.13, 6.453], [1.942, 0.099, 12.235], [2.469, 7.542, 7.492], [9.342, 5.638, 5.564], [2.002, 6.826, 11.24], [3.523, 0.412, 11.988], [9.357, 4.074, 6.011], [6.7, 7.83, 8.477], [0.802, 9.751, 7.491], [1.172, 6.648, 9.897], [0.252, 5.694, 8.972], [4.373, 0.968, 5.913], [9.897, 6.681, 7.972], [2.63, 5.498, 6.029], [8.138, 6.753, 10.492], [3.447, 0.871, 8.914], [8.529, 1.799, 12.323], [0.628, 9.858, 10.073], [1.618, 0.244, 17.721], [9.737, 6.34, 12.477], [7.42, 2.819, 6.733], [1.883, 1.278, 8.731], [4.107, 3.941, 10.518], [0.444, 3.66, 5.923], [4.423, 2.023, 8.349], [1.805, 4.212, 6.655], [0.62, 0.262, 8.73], [7.175, 10.418, 13.468], [3.784, 10.035, 8.053], [9.432, 7.019, 6.432], [6.34, 7.835, 6.899], [4.632, 10.0, 12.751], [9.879, 4.919, 10.085], [6.69, 7.201, 9.977], [1.763, 5.846, 12.572], [8.34, 2.939, 5.325], [7.462, 1.465, 7.666], [6.063, 8.388, 14.585], [3.862, 0.367, 10.397], [4.482, 3.279, 11.964], [8.986, 5.62, 11.279], [2.327, 4.607, 13.568], [3.541, 6.37, 7.077], [8.438, 3.956, 7.409], [7.588, 0.048, 9.917], [2.795, 9.296, 5.755], [7.622, 2.926, 11.562], [5.598, 9.187, 6.335], [9.757, 9.852, 12.324], [0.24, 7.899, 5.888], [0.747, 9.658, 11.66], [7.916, 3.241, 21.657], [6.402, 2.734, 17.824], [2.729, 6.819, 19.532], [9.127, 6.806, 18.164], [7.915, 10.242, 21.658], [4.077, 1.487, 22.154], [9.521, 10.029, 18.25], [1.412, 6.736, 23.249], [7.959, 1.489, 23.614], [10.444, 6.738, 21.855], [10.443, 3.238, 21.857], [7.528, 3.372, 19.531], [2.706, 4.987, 23.625], [1.412, 3.236, 23.25], [0.757, 8.139, 16.939], [1.023, 6.281, 18.668], [1.34, 8.62, 19.619], [7.959, 4.988, 23.612], [6.666, 3.236, 23.244], [6.464, 10.328, 18.04], [9.329, 4.987, 22.142], [5.183, 8.592, 18.266], [7.193, 4.025, 16.178], [2.589, 10.312, 19.498], [0.266, 1.487, 23.67], [8.909, 8.545, 15.406], [7.506, 5.836, 15.456], [5.52, 1.486, 23.675], [3.76, 2.372, 17.725], [2.754, 4.66, 17.55], [1.412, 10.236, 23.25], [0.265, 4.988, 23.671], [2.666, 6.74, 21.668], [6.539, 1.471, 19.951], [10.217, 2.605, 14.816], [9.056, 4.977, 20.034], [2.67, 3.231, 19.367], [10.442, 10.236, 21.859], [9.063, 8.455, 20.079], [2.712, 2.27, 15.36], [5.19, 10.236, 21.862], [6.666, 6.735, 23.243], [2.707, 1.49, 23.626], [5.519, 8.485, 23.675], [1.733, 6.244, 16.552], [9.329, 1.487, 22.142], [0.692, 3.534, 18.867], [2.664, 3.241, 21.667], [7.917, 6.74, 21.657], [7.649, 6.696, 19.55], [3.823, 4.315, 13.019], [2.707, 8.489, 23.624], [4.078, 8.486, 22.152], [8.365, 3.184, 14.913], [2.992, 0.476, 16.122], [5.519, 4.986, 23.675], [7.958, 8.488, 23.612], [3.522, 7.32, 17.732], [0.068, 1.424, 18.416], [7.841, 10.234, 19.546], [0.265, 8.485, 23.672], [5.19, 3.236, 21.862], [6.505, 5.085, 19.487], [6.666, 10.235, 23.244], [9.33, 8.486, 22.142], [9.035, 1.562, 19.834], [1.461, 1.454, 19.889], [0.044, 2.182, 16.626], [5.191, 6.736, 21.86], [4.077, 4.986, 22.154], [2.664, 10.243, 21.668], [3.52, 4.988, 20.033], [1.059, 3.626, 13.637], [4.034, 10.272, 17.941], [0.842, 7.184, 14.64], [10.306, 8.288, 18.62], [3.588, 3.63, 16.233], [2.68, 5.151, 15.068], [6.555, 8.442, 19.765], [0.445, 6.603, 13.266], [0.254, 8.783, 15.324], [3.962, 1.484, 19.984], [4.833, 0.106, 15.236], [10.093, 4.936, 18.259], [5.263, 3.866, 15.702], [6.597, 9.697, 10.51], [5.382, 1.36, 18.514], [6.585, 7.504, 17.352], [0.145, 5.095, 16.507], [7.345, 7.589, 15.662], [3.909, 8.533, 19.996], [1.692, 9.92, 15.085], [9.673, 0.732, 14.393], [8.55, 3.93, 17.79]]}, "structure_after_r2SCAN": {"cell_angstrom": [10.5, 10.5, 29.0], "elements": "O O O O O O Si O Si Si Si O O O O O Si Si Si O O O O O O Si Si Si O O O Si O O O O Si O O O O Si O O O O Si Si O O Si Si O O Si O O O O O Si Si Si Si O O O Si O O O Si O O Hf O O Hf O Hf O O O Hf O Hf O O O O Hf O Hf Hf Hf Hf O O O O O O Hf O O O Hf O Hf O O O O Hf O O Hf Hf O O O Hf O O Hf O Hf O O O Hf Hf O O O Hf Hf O O O O Hf O O O O O Ti Ti O O Be Ti O O Ti O Be Ti O O Ti O O O O", "tags": "1011100110110100010100100110001000010111100100001000111100111110010101012111221222212211122121112112112221111211222212122112211221112212211122211111111111111111111111", "positions_angstrom": [[7.87, 2.619, 10.01], [5.072, 6.774, 6.622], [5.87, 5.838, 9.952], [8.155, 4.509, 11.912], [1.376, 8.205, 11.866], [7.881, 7.636, 6.285], [1.552, 8.604, 6.628], [6.142, 8.393, 10.912], [4.316, 5.459, 9.88], [4.148, 9.952, 6.46], [8.787, 0.518, 13.14], [3.577, 6.652, 10.738], [2.979, 3.093, 6.53], [3.708, 2.038, 12.379], [3.766, 5.393, 8.352], [9.77, 1.144, 8.717], [4.413, 2.364, 6.761], [5.761, 10.074, 14.026], [8.202, 1.289, 9.121], [6.105, 2.977, 12.034], [1.189, 4.68, 8.111], [5.832, 3.13, 6.453], [1.992, 0.141, 12.195], [2.469, 7.542, 7.492], [9.342, 5.638, 5.564], [2.053, 6.869, 11.182], [3.571, 0.493, 11.988], [9.357, 4.074, 6.011], [6.7, 7.83, 8.477], [0.802, 9.751, 7.491], [1.21, 6.651, 9.857], [0.252, 5.694, 8.972], [4.373, 0.968, 5.913], [9.897, 6.681, 7.972], [2.63, 5.498, 6.029], [8.183, 6.82, 10.497], [3.447, 0.871, 8.914], [8.654, 1.959, 12.371], [0.626, 9.861, 10.058], [1.919, 0.98, 17.718], [9.84, 6.466, 12.48], [7.42, 2.819, 6.733], [1.883, 1.278, 8.731], [4.12, 3.998, 10.553], [0.444, 3.66, 5.923], [4.423, 2.023, 8.349], [1.805, 4.212, 6.655], [0.62, 0.262, 8.73], [7.237, 10.57, 13.362], [3.784, 10.035, 8.053], [9.432, 7.019, 6.432], [6.34, 7.835, 6.899], [4.687, 10.092, 12.75], [9.905, 4.959, 10.123], [6.719, 7.218, 9.984], [1.854, 6.012, 12.576], [8.34, 2.939, 5.325], [7.462, 1.465, 7.666], [6.17, 8.634, 14.649], [3.884, 0.417, 10.398], [4.528, 3.368, 12.007], [9.053, 5.722, 11.321], [2.445, 4.84, 13.619], [3.541, 6.37, 7.077], [8.438, 3.956, 7.409], [7.614, 0.054, 9.943], [2.795, 9.296, 5.755], [7.674, 3.02, 11.57], [5.598, 9.187, 6.335], [9.833, 9.967, 12.345], [0.24, 7.899, 5.888], [0.788, 9.723, 11.636], [8.254, 4.022, 21.651], [6.766, 3.424, 17.838], [3.039, 7.6, 19.487], [9.429, 7.569, 18.16], [8.254, 11.023, 21.652], [4.416, 2.269, 22.149], [9.827, 10.79, 18.229], [1.75, 7.518, 23.244], [8.298, 2.271, 23.609], [10.782, 7.52, 21.85], [10.781, 4.019, 21.852], [7.874, 4.116, 19.543], [3.045, 5.768, 23.62], [1.75, 4.018, 23.244], [0.983, 8.826, 16.829], [1.334, 7.05, 18.629], [1.667, 9.382, 19.574], [8.297, 5.77, 23.607], [7.005, 4.017, 23.238], [6.78, 11.086, 18.046], [9.668, 5.769, 22.136], [5.503, 9.367, 18.277], [7.516, 4.531, 16.191], [2.906, 11.084, 19.502], [0.604, 2.268, 23.664], [9.047, 9.037, 15.431], [7.898, 6.334, 15.53], [5.858, 2.267, 23.67], [4.159, 3.284, 17.879], [3.065, 5.488, 17.501], [1.751, 11.017, 23.244], [0.604, 5.769, 23.666], [3.004, 7.522, 21.663], [6.858, 2.222, 19.987], [10.288, 2.789, 14.687], [9.405, 5.741, 20.018], [2.981, 4.016, 19.409], [10.78, 11.018, 21.853], [9.4, 9.22, 20.061], [3.186, 2.84, 15.472], [5.528, 11.018, 21.857], [7.004, 7.517, 23.238], [3.045, 2.271, 23.621], [5.857, 9.267, 23.669], [1.995, 6.92, 16.472], [9.668, 2.268, 22.137], [1.034, 4.269, 18.755], [3.003, 4.023, 21.661], [8.255, 7.522, 21.651], [7.953, 7.46, 19.544], [3.918, 4.43, 13.063], [3.045, 9.27, 23.618], [4.417, 9.268, 22.147], [8.51, 3.52, 14.883], [3.215, 1.006, 16.082], [5.858, 5.768, 23.669], [8.297, 9.27, 23.606], [3.834, 8.148, 17.712], [0.382, 2.198, 18.388], [8.17, 10.987, 19.542], [0.603, 9.267, 23.666], [5.529, 4.018, 21.857], [6.853, 5.815, 19.526], [7.005, 11.017, 23.239], [9.668, 9.268, 22.136], [9.37, 2.328, 19.819], [1.769, 2.22, 19.873], [0.256, 2.753, 16.496], [5.529, 7.517, 21.855], [4.416, 5.768, 22.148], [3.003, 11.024, 21.662], [3.828, 5.78, 20.025], [1.224, 3.802, 13.697], [4.344, 11.068, 17.932], [0.966, 7.847, 14.461], [10.625, 9.044, 18.576], [3.91, 4.332, 16.283], [2.796, 5.618, 15.004], [6.884, 9.222, 19.774], [0.559, 7.045, 13.165], [0.378, 9.41, 15.212], [4.277, 2.222, 20.015], [5.002, 0.424, 15.179], [10.392, 5.703, 18.256], [5.566, 4.626, 15.748], [6.662, 9.696, 10.59], [5.68, 2.115, 18.569], [6.855, 8.114, 17.455], [0.387, 5.885, 16.504], [7.562, 8.044, 15.742], [4.242, 9.314, 19.984], [1.817, 10.624, 15.038], [9.74, 0.842, 14.419], [8.902, 4.61, 17.786]]}, "run_times": ["melt and quench of 2 cells with the learned potential PET-MAD, 64 runs (166 atoms): 2,324 to 5,666 s each on 4 vCPUs (AMD EPYC, Intel Xeon).", "r²SCAN relaxation, 128 runs (166 atoms): 115 to 806 s each on 16 vCPUs (AMD EPYC, Intel Xeon).", "HSE06 single point, 4 runs (166 atoms): 637 to 804 s each on 16 vCPUs (AMD EPYC, Intel Xeon)."]}